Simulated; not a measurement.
{"formula": "Sc2Pt2Ga3Si", "space_group": "Cm", "property": "electric field gradients and quadrupole couplings", "method": {"name": "r²SCAN", "program": "dft", "known_error": "These runs use's own PAW data, which differ from the ground state's."}, "notes": ["The gradients are for atoms at rest. Vzz is the tensor's principal value of largest size. A coupling is the size of eQVzz/h, for the isotope's tabulated quadrupole moment Q (Stone, IAEA, INDC(NDS)-0833, 2021). A site's number counts its element's sites in the structure's order.", "Spin–orbit coupling is left out, which can move the gradients at and beside Pt. In our tests it moved some heavy elements' by next to nothing, and Bi's in Bi₂Se₃ by over half."], "caution": "Some of these results are doubtful; see the notes after them.", "values": {"sites": {"Sc1": {"Vzz_1e21_V_per_m2": -2.38, "asymmetry": 0.89, "isotope": "45Sc", "quadrupole_coupling_size_MHz": 12.7, "highest_NQR_line_MHz": 2.48}, "Sc2": {"Vzz_1e21_V_per_m2": -2.49, "asymmetry": 0.97, "isotope": "45Sc", "quadrupole_coupling_size_MHz": 13.3, "highest_NQR_line_MHz": 2.56}, "Pt1": {"Vzz_1e21_V_per_m2": 13.2, "asymmetry": 0.12, "Vzz_axis": "at 65° to its shortest bond (to Si)"}, "Pt2": {"Vzz_1e21_V_per_m2": 12.6, "asymmetry": 0.02, "Vzz_axis": "along c"}, "Ga1": {"Vzz_1e21_V_per_m2": 3.26, "asymmetry": 0.05, "isotope": "69Ga", "quadrupole_coupling_size_MHz": 13.5, "highest_NQR_line_MHz": 6.75}, "Ga2": {"Vzz_1e21_V_per_m2": 3.14, "asymmetry": 0.72, "isotope": "69Ga", "quadrupole_coupling_size_MHz": 13.0, "highest_NQR_line_MHz": 7.04}, "Ga3": {"Vzz_1e21_V_per_m2": 2.29, "asymmetry": 0.05, "isotope": "69Ga", "quadrupole_coupling_size_MHz": 9.46, "highest_NQR_line_MHz": 4.73}, "Si": {"Vzz_1e21_V_per_m2": 1.75, "asymmetry": 0.58}}}, "structure": {"cell": {"a": 9.737, "b": 4.203, "c": 6.452, "beta": 90.67}, "sites": [["Sc", "2a", 0, 0, 0], ["Sc", "2a", 0.1664, 0, 0.5074], ["Pt", "2a", 0.2835, 0, 0.9856], ["Pt", "2a", 0.877, 0, 0.5093], ["Ga", "2a", 0.4512, 0, 0.2966], ["Ga", "2a", 0.467, 0, 0.702], ["Ga", "2a", 0.7089, 0, 0.2033], ["Si", "2a", 0.7186, 0, 0.8016]], "relaxed_in": "r²SCAN", "starting_structure": "a calculated one from the Open Quantum Materials Database"}, "ground_state": {"method": "r²SCAN", "program": "dft", "energy_above_hull_meV_per_atom": 11, "magnetic_order": "none"}, "notes_on_the_results": {"notes": ["By Löwdin's projections in the DFT code, Pt1's d orbitals hold 8.94 electrons, and dxy + dx²−y² − (dxz + dyz)/2 − dz² is +0.02, with z along the axis of Vzz; Pt2's d orbitals hold 8.95 electrons, and dxy + dx²−y² − (dxz + dyz)/2 − dz² is +0.05, with z along the axis of Vzz. These counts move charge from anions to cations, so they compare only between sites with like neighbours, and to about 0.03 electron. A positive imbalance makes Vzz more positive, but uneven p orbitals, which aren't counted, often outweigh it.", "The gradient at Pt1 and Pt2 is what is left of large parts that cancel.", "At Sc1, Sc2, Ga1, Ga2, Ga3 and Si, a coarser mesh of k-points may change the gradient by up to a quarter, or by 0.04 × 10²¹ V/m² where it is small.", "We haven't compared a gradient at Pt1 and Pt2 with measurement, so the known error doesn't cover it.", "Where the asymmetry is near 1, Vzz's sign and axis say little."]}, "run_times": {"this_property": ["r²SCAN single point with electric field gradients (8 atoms, 3,240 k-points): 94 s on 16 vCPUs (Intel Xeon).", "r²SCAN single point with electric field gradients on a coarser k-mesh as a check (8 atoms, 1,350 k-points): 2.8 min on 4 vCPUs (Intel Xeon).", "r²SCAN single point (8 atoms, 750 k-points): 26 s on 16 vCPUs (AMD EPYC).", "Together these used 43 vCPU-minutes."]}}